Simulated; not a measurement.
{"formula": "Ca12Ag6Al", "space_group": "Im-3", "property": "Bader charges", "method": {"name": "r²SCAN, with Bader's analysis of the density", "program": "our DFT code", "known_error": "In our tests on over 100 crystals, our DFT code's and VASP's mean charges of an element differed by 0.01 e in the median, and by about 0.3 e at most, in perchlorates, where our DFT code's match a calculation with all the electrons."}, "notes": ["A Bader charge is not an oxidation state: in a salt it's usually smaller, and in an alloy it also counts how the atoms share the space.", "Our own script averages the atoms' charges, and gives any maximum of the density on a bond between two like atoms of a non-metal or metalloid to those atoms.", "Electrons between the atoms, as in an electride, count as an atom's unless the density has a maximum there."], "values": {"mean_charges_e": {"Ca": 1.2, "Ag": -1.82, "Al": -3.24}, "mean_basin_volumes_Å3": {"Ca": 19.1, "Ag": 45.0, "Al": 72.6}, "electrons_outside_the_atoms_per_formula_unit": 0.3}, "structure": {"cell": {"a": 10.496}, "sites": [["Ca", "24g", 0, 0.1811, 0.2904], ["Ag", "12e", 0.1302, 0, 0.5], ["Al", "2a", 0, 0, 0]], "relaxed_in": "r²SCAN", "starting_structure": "a calculated one from the Alexandria database"}, "ground_state": {"method": "r²SCAN", "program": "our DFT code", "energy_above_hull_meV_per_atom": 52, "magnetic_order": "none"}, "notes_on_the_results": {"notes": ["The density has maxima away from the nuclei, whose 0.30 electrons per formula unit belong to no atom."]}, "run_times": {"this_property": ["Our DFT code, r²SCAN single point with Bader charges (19 atoms, 6×6×6 k-mesh): 16 s on 16 vCPUs (Intel Xeon)."]}}